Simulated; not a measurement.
{"formula": "YCoAl3", "space_group": "Pnma", "property": "plasma frequency and Fermi velocity", "method": {"name": "r²SCAN", "program": "The DFT code and BoltzTraP2 26.3.1", "known_error": "In our tests on 28 metals, its plasma frequencies missed the measured ones by 13% in the median and were mostly too high, most of all in the magnets Fe and FeSn, at 1.7 and 2.6 times the measured."}, "notes": ["BoltzTraP2 interpolated the bands from 1839 irreducible k-points. The sums over the Fermi surface are at 300 K, without spin–orbit coupling. The plasma frequency is Drude's, unscreened. All electrons are taken to have one mean free path λ, which isn't calculated. Correlations that make electrons heavier are left out.", "The remaining notes are on the crystal's structure and ground state.", "r²SCAN puts the magnetic metals Cr, Fe and Co too low in energy beside many of their compounds, so one that has been made can seem unstable, most of all where that element is among its competing phases."], "values": {"plasma_frequency_eV": 3.06, "rms_fermi_velocity_1e5_m_per_s": 3.85, "resistivity_times_mean_free_path_1e-16_ohm_m2": 22.2, "lowest_plasma_frequency_eV": 1.93, "highest_plasma_frequency_eV": 4.26, "resistivity_times_mean_free_path_along_best_axis_1e-16_ohm_m2": 12.0, "resistivity_times_mean_free_path_along_worst_axis_1e-16_ohm_m2": 48.0}, "structure": {"cell": {"a": 8.136, "b": 4.015, "c": 10.598}, "sites": [["Y", "4c", 0.1914, 0.25, 0.0105], ["Co", "4c", 0.118, 0.25, 0.3571], ["Al", "4c", 0.0482, 0.25, 0.5814], ["Al", "4c", 0.3499, 0.25, 0.7263], ["Al", "4c", 0.3913, 0.25, 0.2779]], "relaxed_in": "r²SCAN", "starting_structure": "a calculated one from the Alexandria database"}, "ground_state": {"method": "r²SCAN", "program": "dft", "energy_above_hull_meV_per_atom": 49, "magnetic_order": "none"}, "notes_on_the_results": {"notes": ["The plasma frequency is 4.26 eV along b, 2.48 along c and 1.93 along a, with a root mean square of 3.06. On their own k-mesh, these sums have 0.42 states per eV and atom at the Fermi level.", "The resistivity times λ is 12.0 × 10⁻¹⁶ Ω m² along b, 32.1 along c and 48.0 along a, with a harmonic mean of 22.2."]}, "run_times": {"this_property": ["r²SCAN single point with band energies, 10 runs (20 atoms, 120 k-points): from 13 s (bands at 46 k-points) to 48 s (bands at 919 k-points) on 16 vCPUs (AMD EPYC), summing to 5.0 min.", "BoltzTraP2, band interpolation and Boltzmann transport, 5 runs (20 atoms, 12 bands): from 2 s (46 irreducible k-points) to 14 s (1,839 irreducible k-points) on 4 vCPUs (AMD EPYC), summing to 26 s.", "Together these used 83 vCPU-minutes."]}}